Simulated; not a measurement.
{"material": "BaNbO3", "space_group": "Pm-3m (221)", "method": "Plane-wave PAW DFT in our DFT code, on a perfect, fully ordered crystal, which may really be disordered, or stable only at another pressure or temperature. The main method, r²SCAN, relaxed it at 0 K within its space group, and searched its primitive cell for a lower electronic or magnetic state. Its Fermi surface is in r²SCAN, PBEsol, LAK (the meta-GGA of Lebeda, Aschebrock and Kümmel), HSE06 and r²SCAN with spin–orbit coupling, all from that structure and any moments, with no further search. Spin–orbit coupling is left out unless it's named. The interpolated bands were cut into sheets at a row of energies, for a thermal mean at 295 K, and Chambers's formula was summed over the electrons' semiclassical orbits on them, without magnetic breakdown. Except in any section on phonons, the scattering isn't calculated. Every state is assumed to have either the same mean free path λ or the same relaxation time, whose size then cancels from the weak-field Hall coefficient.", "definitions": "The Hall tensor R is that of E = (R B) × J, and is negative for electrons. Its mean is a third of its trace. The Hall density is 1/|eR|, from that mean, and counts the carriers only for a single round pocket. ρλ is the resistivity times an equal path, and its mean is that of the mean conductivity. The Hall mobility is the size of the mean R over the mean resistivity, so in an anisotropic metal it mixes directions. It's left out where the anisotropy is extreme, or puts it above the mobility for every choice of axes. The ballistic conductance is per area of the named plane. x lies along a, y in the plane of a and b, and z at right angles to both.", "tests": "Our tests, as shares of a Hall tensor's largest component (or of 0.5e-10 m³/C, if that is more), for assumed scattering: in the main method, finer meshes and sheets moved about 4,000 metals' tensors at 0 K by a median 0.3%, about one in 100 by over 10%, and the worst by 56%. Our own sum over the triangles stands in for the orbits where the usual sheets failed, where ρλ differs over tenfold between directions, or where the tensors at 0 and 295 K lie very far apart. In PBEsol, VASP with BoltzTraP2 repeated 131 cells of up to 8 atoms within a median 2.5% for equal paths and 5% for equal times, though a tenth were over about 20% off, and the worst 73%. The finer settings moved the mean transverse magnetoresistance at 100 T nm by a median 0.3% of itself and up to 20%, where it's over 0.001%. HSE06's k-mesh is twice as coarse as the others', and neither it nor the phonons' meshes were tested.", "lab_check": "Our Hall coefficients missed their lab check, which was fixed beforehand for equal paths. In 15 nonmagnetic compounds at room temperature, two of them silicides and none an aluminide, the main method's differed from the measured ones by a median 59%, with one sign wrong, and 5 of 14 elements' signs were wrong too. For equal times the compounds' differed by 57%, with no sign wrong. With the phonons' own scattering they differed by 39%, with no sign wrong, in the 14 that gave a value. Most of the measurements are of films or were read off figures, and three doubtful ones were left out. Other studies of three of our worst misses, which we looked for only afterwards, differ from those used by up to tenfold and lie nearer to ours, so these figures may overstate our errors up to twofold.", "doubts": ["Some of these results are doubtful; see the notes after them."], "with_the_phonons'_scattering": "Its phonons weren't calculated, so its stability is unchecked too.", "Hall_coefficient_at_295_K_for_assumed_scattering_1e-10_m3_C": {"r²SCAN": {"equal_mean_free_paths": -3.23, "equal_relaxation_times": -3.19}, "PBEsol": {"equal_mean_free_paths": -3.23, "equal_relaxation_times": -3.18}, "LAK": {"equal_mean_free_paths": -3.23, "equal_relaxation_times": -3.19}, "HSE06": {"equal_mean_free_paths": -3.23, "equal_relaxation_times": -3.19}, "r²SCAN with spin–orbit coupling": {"equal_mean_free_paths": -3.23, "equal_relaxation_times": -3.17}}, "its_mean_for_equal_paths": {"sign": "All 5 methods with a value have it negative, though they share that assumption.", "range_across_methods_1e-10_m3_C": 0.0, "as_percent_of_their_mean_size": 0.0}, "from_that_mean": {"r²SCAN": {"sign": "as of electrons", "Hall_density_1e22_per_cm3": 1.93, "Hall_density_per_atom": 0.266, "Hall_mobility_for_each_nm_of_path_cm2_V_s": 2.12}, "PBEsol": {"sign": "as of electrons", "Hall_density_1e22_per_cm3": 1.93, "Hall_density_per_atom": 0.266, "Hall_mobility_for_each_nm_of_path_cm2_V_s": 2.11}, "LAK": {"sign": "as of electrons", "Hall_density_1e22_per_cm3": 1.93, "Hall_density_per_atom": 0.266, "Hall_mobility_for_each_nm_of_path_cm2_V_s": 2.12}, "HSE06": {"sign": "as of electrons", "Hall_density_1e22_per_cm3": 1.93, "Hall_density_per_atom": 0.266, "Hall_mobility_for_each_nm_of_path_cm2_V_s": 2.12}, "r²SCAN with spin–orbit coupling": {"sign": "as of electrons", "Hall_density_1e22_per_cm3": 1.93, "Hall_density_per_atom": 0.266, "Hall_mobility_for_each_nm_of_path_cm2_V_s": 2.1}}, "by_band_in_r²SCAN_for_equal_paths": {"about": "The bands near the Fermi level, upwards in energy, but for those with next to no part. Two that a screw axis sticks together on a face of the zone count as one.", "bands": [{"percent_of_the_conductivity": 56.4, "part_of_the_mean_Hall_coefficient_1e-10_m3_C": -0.735}, {"percent_of_the_conductivity": 24.0, "part_of_the_mean_Hall_coefficient_1e-10_m3_C": -1.32}, {"percent_of_the_conductivity": 19.6, "part_of_the_mean_Hall_coefficient_1e-10_m3_C": -1.18}]}, "magnetoresistance": {"about": "The rise of the resistivity in a field, in % and to no finer than 0.001, for equal paths. It depends only on the field times the path. A mean is over fields and currents along x, y and z. These values have no lab check.", "transverse_mean": {"r²SCAN": {"100 T nm": 0.41, "1000 T nm": 13.0}, "PBEsol": {"100 T nm": 0.38, "1000 T nm": 13.0}, "LAK": {"100 T nm": 0.43, "1000 T nm": 13.0}, "HSE06": {"100 T nm": 0.42, "1000 T nm": 13.0}, "r²SCAN with spin–orbit coupling": {"100 T nm": 0.32, "1000 T nm": 12.0}}, "longitudinal_mean": {"r²SCAN": {"100 T nm": 0.17, "1000 T nm": 2.2}, "PBEsol": {"100 T nm": 0.14, "1000 T nm": 2.0}, "LAK": {"100 T nm": 0.17, "1000 T nm": 2.3}, "HSE06": {"100 T nm": 0.18, "1000 T nm": 2.3}, "r²SCAN with spin–orbit coupling": {"100 T nm": 0.08, "1000 T nm": 1.7}}}, "Fermi_surface": {"r²SCAN": {"rho_lambda_1e-16_ohm_m2": 15.3, "mean_speed_1e5_m_s": 6.81, "ballistic_conductance_1e15_S_m2": {"(001)": 0.437, "(110)": 0.5, "(111)": 0.513}}, "PBEsol": {"rho_lambda_1e-16_ohm_m2": 15.3, "mean_speed_1e5_m_s": 6.87, "ballistic_conductance_1e15_S_m2": {"(001)": 0.436, "(110)": 0.498, "(111)": 0.514}}, "LAK": {"rho_lambda_1e-16_ohm_m2": 15.3, "mean_speed_1e5_m_s": 6.61, "ballistic_conductance_1e15_S_m2": {"(001)": 0.437, "(110)": 0.5, "(111)": 0.513}}, "HSE06": {"rho_lambda_1e-16_ohm_m2": 15.3, "mean_speed_1e5_m_s": 7.93, "ballistic_conductance_1e15_S_m2": {"(001)": 0.437, "(110)": 0.5, "(111)": 0.513}}, "r²SCAN with spin–orbit coupling": {"rho_lambda_1e-16_ohm_m2": 15.4, "mean_speed_1e5_m_s": 6.76, "ballistic_conductance_1e15_S_m2": {"(001)": 0.436, "(110)": 0.495, "(111)": 0.511}}}, "at_0_K": {"Hall_coefficient_1e-10_m3_C": {"r²SCAN": {"equal_mean_free_paths": -3.23, "equal_relaxation_times": -3.19}}, "largest_change_of_a_component_with_finer_meshes_and_sheets_in_r²SCAN": {"equal_mean_free_paths": {"1e-10_m3_C": 0.001, "percent_of_the_largest_component": 0.0}, "equal_relaxation_times": {"1e-10_m3_C": 0.002, "percent_of_the_largest_component": 0.0}}}, "copper_calculated_likewise": {"Hall_coefficient_at_295_K_1e-10_m3_C": {"with_the_phonons'_scattering": {"r²SCAN": -0.399, "PBEsol": -0.389, "RPBE": -0.477}, "equal_mean_free_paths": {"r²SCAN": -0.357, "PBEsol": -0.358, "LAK": -0.35, "HSE06": -0.375}, "equal_relaxation_times": {"r²SCAN": -0.452, "PBEsol": -0.453, "LAK": -0.444, "HSE06": -0.472}}, "transverse_magnetoresistance_at_100_T_nm_percent": {"r²SCAN": 0.027, "PBEsol": 0.027, "LAK": 0.027, "HSE06": 0.028}}, "structure_in_r²SCAN": {"conventional_cell": {"lengths_A": [4.0996, 4.0996, 4.0996], "angles_deg": [90.0, 90.0, 90.0]}, "primitive_vectors_A": [[4.0996, 0.0, 0.0], [0.0, 4.0996, 0.0], [0.0, 0.0, 4.0996]], "fractional_sites": [["Ba", 0.0, 0.0, 0.0], ["Nb", 0.5, 0.5, 0.5], ["O", 0.0, 0.5, 0.5], ["O", 0.5, 0.0, 0.5], ["O", 0.5, 0.5, 0.0]]}, "notes_on_the_results": {"doubts": ["In HSE06 the program warned of a possible lower state, with a gap or unpaired spins, though true metals can get that warning too. None was searched for."]}, "run_times": ["r²SCAN relaxation of the crystal, with a search for lower electronic states, in our DFT code (5 atoms): 28 s on 32 vCPUs (Intel Xeon).", "r²SCAN Fermi sheets at 295 K, with their orbits in a magnetic field, in our DFT code (5 atoms): 23 s on 16 vCPUs (AMD EPYC).", "r²SCAN Fermi sheets at 0 K, with their orbits in a magnetic field, in our DFT code, 2 runs (5 atoms): 20 to 26 s each on 16 vCPUs (Intel Xeon).", "PBEsol Fermi sheets at 295 K, with their orbits in a magnetic field, in our DFT code (5 atoms): 15 s on 16 vCPUs (AMD EPYC).", "LAK Fermi sheets at 295 K, with their orbits in a magnetic field, in our DFT code (5 atoms): 28 s on 16 vCPUs (Intel Xeon).", "HSE06 Fermi sheets at 295 K, with their orbits in a magnetic field, in our DFT code (5 atoms): 99 s on 16 vCPUs (Intel Xeon).", "r²SCAN with spin–orbit coupling Fermi sheets at 295 K, with their orbits in a magnetic field, in our DFT code (5 atoms): 23 s on 16 vCPUs (AMD EPYC)."]}